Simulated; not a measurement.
{"formula": "Zr3N4", "space_group": "Pnma", "property": "point defect", "of": {"defect": "O on N's site", "site": ["N", "4c", 0.006, 0.25, 0.7745]}, "method": {"name": "r²SCAN supercell at one k-point, searched from several starting structures in PBEsol, relaxed in VASP, given its energies by single points in our DFT code, corrected for its size, and set against HSE06's band edges", "program": "VASP 6.6.1 for the supercells' structures, with our DFT code for their energies, our DFT code for the band edges and the permittivity, and pydefect 0.10.1 for the correction", "known_error": "Twenty donors' levels were 0.15 eV from measured ones on average, but the seven deeper than 0.1 eV were 0.4 off and the worst 1.4; formation energies were 0.5 eV off for Schottky and Frenkel pairs, nearly all in halides, and a like calculation of neutral oxygen vacancies was 0.8 eV off. All those tests but the oxygen vacancies' had VASP's energies for the supercells, and not our DFT code's. The cells weren't relaxed again in our DFT code, which would usually change the energies only slightly."}, "notes": ["Only the nearest neighbours are listed, so longer bonds may be left out.", "The remaining notes are on the crystal's structure and ground state.", "The gap in r²SCAN is typically 20 to 30% too narrow, by our tests."], "caution": "Some of these results are doubtful; see the notes after them.", "values": {"host_band_gap_eV": 1.98, "stable_charges": [1, 0], "further_charges_may_be_stable": true, "transition_levels": [{"charges": "+1/0", "above_valence_band_eV": 1.98, "below_conduction_band_eV": 0.01, "kind": "shallow donor"}], "formation_energy_with_fermi_level_at_valence_band_top_eV": {"+1": -1.44, "0": 0.54}, "formation_energy_with_fermi_level_in_mid_gap_eV": -0.44, "growth_for_these_energies": {"chemical_potentials_from_elements_at_0_K_eV": {"O": -4.12, "N": -0.79}, "in_equilibrium_with": ["solid Zr₄N₅ from OQMD", "solid Zr₂ON₂ from the Materials Project"]}}, "structure": {"cell": {"a": 9.797, "b": 3.282, "c": 10.817}, "sites": [["Zr", "4c", 0.0691, 0.25, 0.1249], ["Zr", "4c", 0.1069, 0.25, 0.5935], ["Zr", "4c", 0.2308, 0.25, 0.8529], ["N", "4c", 0.006, 0.25, 0.7745], ["N", "4c", 0.2624, 0.25, 0.2151], ["N", "4c", 0.3567, 0.25, 0.4819], ["N", "4c", 0.397, 0.25, 0.9723]], "relaxed_in": "r²SCAN", "starting_structure": "a calculated one from the Materials Project"}, "ground_state": {"method": "r²SCAN", "program": "our DFT code", "energy_above_hull_meV_per_atom": 0, "magnetic_order": "none"}, "notes_on_the_results": {"notes": ["Charges from +1 to −1 were calculated, in a supercell of 84 atoms whose images lie 9.8 Å apart. There, at one mean-value k-point, away from Γ, VASP relaxed ten defect structures with PBEsol, and then, with r²SCAN, the best at each charge that the defect held. A relaxation stops, often at its first step in the second functional, once it is predicted to gain under 4 meV more in the first or 8 meV in the second, and that gain is counted. One that runs out of steps may have up to 50 meV left. The size correction (after Kumagai and Oba) uses a static permittivity of 46 to 70 by axis. Of three sites it is on the one that is lowest at a charge of +1, by 0.17 and 0.54 eV in PBEsol. Its other charges were started only there, and on another site its levels may differ. Of the four sites that N has, only three were calculated.", "Aligned by the mean electrostatic potential, HSE06's valence-band top lies 0.42 eV below r²SCAN's, and its conduction-band bottom 0.15 eV above r²SCAN's, whose gap is 1.41 eV with the supercell's settings. Unless it is said below, a deep level stays put while those edges move, so its depth changes by that edge's shift.", "The formation energies and levels are from single points in our DFT code with r²SCAN, at the same k-point, on the structures that VASP relaxed: the perfect cell's and the defect's at a charge of +1. The elements' energies are our DFT code's too, as the chemical potentials are. The structures, the spins, the orbitals that decide which states count and the band masses are VASP's. So are r²SCAN's own gap and band edges above.", "The level (+1/0) is shallow: no deeper state of its electron was found by a search that began in PBEsol, and a hydrogen-like model with a calculated band mass of 1.7 free-electron masses binds it by under 0.01 eV.", "At a charge of +1, it has 4 Zr at 2.16 to 2.33 Å, where N had 4 Zr at 2.10 to 2.36 Å.", "By these energies the crystal can't form from N₂ at 1000 K and 1 bar (−1.03 eV for N), so the growth that needs the least of that gas is taken, whether or not it is the best.", "At a charge of −1 the extra electrons spread widely from each of the search's usual starting structures that settled in PBEsol, whose conduction band lies too low. So four distorted starting structures were relaxed again at a k-point where that band lies 0.35 eV higher. None gave a settled structure with those electrons localised in the gap. A DX centre isn't ruled out.", "With the Fermi level less than 1.44 eV above the valence-band top its energy is below zero, so it would form until it had pushed the Fermi level back."]}, "run_times": {"this_property": ["Our DFT code, r²SCAN single point, 3 runs: from 14 s (28 atoms, 32 k-points) to 76 s (84 atoms, 1 k-point, charged cell) on 4 vCPUs, summing to 2.1 min.", "Our DFT code, HSE06 single point with band energies (28 atoms, 48 k-points, bands at 1 k-point): 4.0 min on 16 vCPUs (AMD EPYC).", "Our DFT code, r²SCAN single point with band energies (28 atoms, 81 k-points, bands at 4 k-points): 9 s on 16 vCPUs (AMD EPYC).", "Our DFT code, r²SCAN DFPT Γ-point phonons, permittivity and Born charges with their ground state (28 atoms, 84 k-points, further k-points of its own for the field's response): 3.0 min on 16 vCPUs (AMD EPYC).", "pydefect, finite-size charge corrections, 9 runs: 2 to 3 s each on 4 vCPUs (AMD EPYC), summing to 23 s.", "Its runs, timed or not, include those on the perfect crystal, and any on an element, but not those behind its hull of competing phases."]}}